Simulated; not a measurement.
{"formula": "La3Zn4In2", "space_group": "C2/m", "property": "electric field gradients and quadrupole couplings", "method": {"name": "r²SCAN", "program": "dft", "known_error": "In our tests on 74 crystals, none a known magnet or with a U, 83 quadrupole couplings lay typically 10% from the measured ones, but small ones can be far off, and in four salts with nearly degenerate d orbitals Fe's Mössbauer splittings were mostly 1.6 to 3 times too large."}, "notes": ["The gradients are for atoms at rest. Vzz is the tensor's principal value of largest size. A coupling is the size of eQVzz/h, for the isotope's tabulated quadrupole moment Q (Stone, IAEA, INDC(NDS)-0833, 2021). A site's number counts its element's sites in the structure's order.", "Spin–orbit coupling is left out, which can move the gradients at and beside In. In our tests it moved some heavy elements' by next to nothing, and Bi's in Bi₂Se₃ by over half.", "The gradients are those of the magnetic state, whose order, uneven filling of the orbitals or slight distortion can give a site a gradient or an asymmetry that the structure's symmetry forbids. Where it makes a site's atoms differ, the largest is given. An NQR line leaves out the hyperfine field of that order, which would split it."], "caution": "Some of these results are doubtful; see the notes after them.", "structure": {"cell": {"a": 11.266, "b": 4.71, "c": 9.055, "beta": 110.76}, "sites": [["La", "2a", 0, 0, 0], ["La", "4i", 0.3396, 0, 0.3244], ["Zn", "4i", 0.0736, 0, 0.4157], ["Zn", "4i", 0.2805, 0, 0.9552], ["In", "4i", 0.3758, 0, 0.7119]], "relaxed_in": "r²SCAN", "starting_structure": "a calculated one from the Alexandria database"}, "values": {"sites": {"La1": {"Vzz_1e21_V_per_m2": 4.68, "asymmetry": 0.14, "isotope": "139La", "quadrupole_coupling_size_MHz": 23.3, "highest_NQR_line_MHz": 4.98}, "La2": {"Vzz_1e21_V_per_m2": -1.98, "asymmetry": 0.51, "isotope": "139La", "quadrupole_coupling_size_MHz": 9.88, "highest_NQR_line_MHz": 2.06}, "Zn1": {"Vzz_1e21_V_per_m2": 6.41, "asymmetry": 0.21, "isotope": "67Zn", "quadrupole_coupling_size_MHz": 18.9, "highest_NQR_line_MHz": 5.63}, "Zn2": {"Vzz_1e21_V_per_m2": 7.37, "asymmetry": 0.23, "isotope": "67Zn", "quadrupole_coupling_size_MHz": 21.7, "highest_NQR_line_MHz": 6.45}, "In": {"Vzz_1e21_V_per_m2": 8.65, "asymmetry": 0.03, "Vzz_axis": "at 85° to its shortest bond (to Zn)", "isotope": "115In", "quadrupole_coupling_size_MHz": 161, "highest_NQR_line_MHz": 26.9}}}, "ground_state": {"method": "r²SCAN", "program": "dft", "energy_above_hull_meV_per_atom": 37, "magnetic_order": "ferromagnetic", "kind_of_order_is_decided_in_this_method": false}, "notes_on_the_results": {"notes": ["By Löwdin's projections, In's p orbital along the axis of Vzz holds 0.94 electrons, and the two across it 1.01 each on average. These counts move charge from anions to cations, so they compare only between sites with like neighbours, and to about 0.03 electron. In our tests an imbalance of under 0.2 electron followed the gradient poorly.", "At La1, La2, Zn1 and Zn2, a coarser mesh of k-points may change the gradient by up to a quarter, or by 0.04 × 10²¹ V/m² where it is small.", "The remaining notes are on the crystal's structure and ground state.", "The magnetic order is undecided, since the lowest states are too close to rank with confidence. DFT often gives a metal weak moments that the real one lacks, so this one's may not be real."]}, "run_times": {"this_property": ["r²SCAN single point with electric field gradients, 2 runs (9 atoms, spin-polarised): 1.8 min (972 k-points) and 3.8 min (1,920 k-points) on 16 vCPUs (AMD EPYC).", "r²SCAN single point (9 atoms, 576 k-points, spin-polarised): 91 s on 16 vCPUs (AMD EPYC).", "Together these used 1.9 vCPU-hours."]}}